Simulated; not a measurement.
{"formula": "RbTlV2Cl8", "space_group": "R-3", "property": "relaxed structure and formation energy", "method": {"name": "r²SCAN+U+rVV10 (U = 1 eV on V)", "program": "our DFT code", "known_error": "On oxides and halides with a U in our tests, it missed measured formation enthalpies by 0.03 eV per atom and volumes by 2% on average. Its competing phases and elements may have used any of our builds. Put on one zero, their energies agreed within 0.13 meV per atom in nine of ten, but about one magnetic run in fifty ended in another state."}, "notes": ["A learned potential took the relaxation's first steps, and DFT finished it. No distortion of lower symmetry was looked for, except any that an order of spins or orbitals brings, so the crystal may be unstable against one.", "The values with spin–orbit coupling rest on a further run, with no atom moved and the spins started along c. All the others leave it out. In our tests on six compounds, our DFT code and VASP differed by 0.01 eV per atom on average in the coupling's effect on the formation energy.", "The hull is built from a list of measured and predicted phases of these elements, in the same method. Most of those were relaxed by a learned potential and then loosely by DFT, which in a few left the potential's cell as it was.", "The energies of the metals with a U, and of O₂, F₂ and Cl₂, each have a shift that is fitted to measured formation enthalpies.", "A label such as Cl1 counts that element's sites, in the structure's order.", "The formation energy is relative to bcc Rb, hcp Tl, V's fitted energy and Cl₂'s fitted energy.", "Our list of phases has no other structure of this formula, so none was compared.", "In our tests on five chlorides and bromides, the gap in r²SCAN with a U was up to 1.5 eV too narrow.", "r²SCAN+U+rVV10 can choose the wrong magnetic order, or give one to a crystal that really has none."], "caution": "Some of these results are doubtful; see the notes after them.", "values": {"formation_energy_eV_per_atom": -1.508, "energy_above_hull_meV_per_atom": 100, "band_gap_eV": 2.17, "gap_is_direct": false, "least_direct_gap_eV": 2.2, "density_g_per_cm3": 3.15, "volume_Å3_per_atom": 29.63, "magnetic_order": "ferromagnetic", "kind_of_order_is_decided_in_this_method": false, "net_moment_μB_per_formula_unit": 4.0, "formation_energy_with_spin_orbit_eV_per_atom": -1.492, "band_gap_with_spin_orbit_eV": 2.16, "dimensions_of_bonding": 3, "is_polar": false, "nearest_neighbours_Å": {"V–Cl": 2.23, "Tl–Cl": 3.22, "Rb–Cl": 3.41}, "neighbours": {"Rb": "12 Cl (6 at 3.41 and 6 at 3.92 Å) [distorted RbCl₁₂ cuboctahedron]", "Tl": "6 Cl at 3.22 Å [TlCl₆ octahedron, angles 86 to 94°]", "V": "4 Cl at 2.23 Å [VCl₄ tetrahedron]", "Cl1": "1 V at 2.23 Å and 3 Rb at 3.92 Å", "Cl2": "1 V at 2.23 Å, 1 Tl at 3.22 Å and 1 Rb at 3.41 Å"}, "lowest_mixture_of_other_formulas": [{"formula": "Rb3V2Cl9", "space_group": "P6_3/mmc", "share_of_atoms": 0.389, "formation_energy_eV_per_atom": -1.888, "structure_is_by_analogy": true}, {"formula": "Tl3V2Cl9", "space_group": "P6_3/mmc", "share_of_atoms": 0.389, "formation_energy_eV_per_atom": -1.391, "structure_is_by_analogy": true}, {"formula": "VCl3", "space_group": "P-1", "share_of_atoms": 0.222, "formation_energy_eV_per_atom": -1.498, "structure_is_from": "the Materials Project"}], "energy_above_that_mixture_meV_per_atom": 100}, "structure": {"cell": {"a": 6.782, "c": 26.774}, "sites": [["Rb", "3a", 0, 0, 0], ["Tl", "3b", 0, 0, 0.5], ["V", "6c", 0, 0, 0.2582], ["Cl", "6c", 0, 0, 0.3415], ["Cl", "18f", -0.0075, 0.398, 0.4359]], "relaxed_in": "r²SCAN+U+rVV10 (U = 1 eV on V)", "before_relaxation": {"source": "a calculated one from the Alexandria database", "space_group": "R-3", "cell": {"a": 6.949, "c": 28.708}, "sites": [["Rb", "3a", 0, 0, 0], ["Tl", "3b", 0, 0, 0.5], ["V", "6c", 0, 0, 0.2571], ["Cl", "6c", 0, 0, 0.3346], ["Cl", "18f", 0.0036, 0.3938, 0.4344]]}}, "notes_on_the_results": {"notes": ["The lowest orders that were compared lie within 1 meV per magnetic atom of each other, so in this method the crystal would order only below about 10 K, if at all, unless other pairs of spins couple more strongly.", "Through its 6 Cl, Tl shares corners with 6 V. Through its 4 Cl, V shares corners with 3 Tl. That count leaves out Rb.", "The magnetic order is undecided, since the lowest states are too close to rank with confidence.", "The gap depends on the order: in r²SCAN+U+rVV10 and on the same k-points, another state, with opposed spins and no net moment, has a gap that is 0.14 eV wider.", "Occupations of the d shells' natural orbitals, out of 1 for each spin, with U = 1 eV on V: V, majority 0.99 × 2, 0.24, 0.23 × 2 and minority 0.18 × 3, 0.09 × 2.", "The electrons with a U may settle in several states, and this is the lowest that a search found in this cell.", "The band gap is indirect, from a point near k = (0.67, −0.37, 0.23) to the zone-boundary point k = (0, 0.5, 1). Both edges of the gap belong to the majority spin. The least direct gap within one spin lies at a point near k = (0.68, −0.35, 0.35). Here k is in the reciprocal axes of the conventional cell."]}, "run_times": {"relaxation_and_ground_state": ["The learned potential PET-OMat, first guess at the structure, which DFT may not use (12 atoms): 10 s on 4 vCPUs (Intel Xeon).", "Our DFT code, r²SCAN+U+rVV10 single point, 7 runs (12 atoms): from 6 s (32 k-points, light settings) to 22 s (32 k-points, spin-polarised, light settings) on 4 vCPUs (Intel Xeon), summing to 80 s.", "Our DFT code, r²SCAN+U+rVV10 single point, 6 runs (24 atoms, 16 k-points, spin-polarised, light settings): 9 to 25 s each on 16 vCPUs (Intel Xeon), summing to 85 s.", "Our DFT code, r²SCAN+U+rVV10 search for the lowest filling of the orbitals, 2 runs (12 atoms, 16 k-points, spin-polarised, light settings): 37 to 61 s each on 4 vCPUs (Intel Xeon).", "Our DFT code, r²SCAN+U+rVV10 relaxation, 4 runs (12 atoms, spin-polarised): from 9 s (32 k-points, 2 steps) to 19 s (128 k-points, 2 steps) on 16 vCPUs (Intel Xeon), summing to 59 s.", "Our DFT code, r²SCAN+U+rVV10 single point with band energies, 4 runs (12 atoms, spin-polarised): from 9 s (25 k-points, bands at 17 k-points) to 17 s (128 k-points, bands at 51 k-points) on 16 vCPUs (Intel Xeon), summing to 55 s.", "Our DFT code, r²SCAN+U+rVV10+SOC single point with band energies (12 atoms, 25 k-points, bands at 17 k-points): 18 s on 16 vCPUs (Intel Xeon).", "Together these used 70 vCPU-minutes."]}}